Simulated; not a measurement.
{"material": "amorphous Nb₀.₇Al₀.₃O₂.₂ on monolayer WSe₂", "family": "amorphous insulators on monolayer channels", "design": {"channel": "WSe2", "host": "Nb", "guest": "Al", "share": 0.3, "nitrogen": 0}, "what": "one cell of amorphous Nb₀.₇Al₀.₃O₂.₂", "formula": "Al9Nb21O66", "method": "Quenched from the melt with the learned potential PET-MAD, which also gave the vibrations, and relaxed with its cell in r²SCAN (our DFT code). The gap with vibrations is from one snapshot, so its difference from the gap at rest is noisy. A gap is at Γ. It passes over one filled level for every 20 anions, and up to as many empty ones that are spread over fewer than ten atoms. The number of empty levels that are passed over is 0 in r²SCAN, 0 in HSE06, and in dielectric-dependent PBE0 0 at rest and 2 in the snapshot. So those four gaps may not all end on the same level. With no empty level passed over in each, and the same filled ones, the gaps would be 3.63, 4.71, 5.73 and 5.11 eV. Our DFT code is version 0.2.0, and VASP is version 6.6.1, in our patched build r10. PET-MAD gives forces in two ways, as the gradient of its energy and by a quicker direct prediction, which needn't agree with it. This cell was quenched with the gradient, and the glasses in the method's own check against measurements with the direct forces. The optical permittivity is from r²SCAN in VASP.", "check_against_measurements": {"summary": "This method failed its check, against 20 barriers for holes by photoemission on MoS₂ and WS₂ of one or more layers. A change of insulator was 1.31 eV off (root mean square), where 0.5 was allowed and predicting no change gives 1.28. The values were 1.0 eV off, and the worst, one each of TiO₂ and ZnO, 2.5 eV. Three changes of channel on silica were 0.95 eV off, against 0.57. Six conduction edges by internal photoemission were from 0.4 eV too low to 1.4 eV too high. These figures are from before hydrogen was tethered to the anions in the melt. The channel's gap, which the barrier for electrons subtracts, is unchecked, as are the density, the permittivity and the bonds.", "properties": {}}, "caveats": ["By our own rule, a cell is partly crystallised if its cations' strongest Bragg peak is over half a perfect crystal's. Glassy ones have 0.15 to 0.4 of it, and some lie between.", "The hybrid's gaps of these glasses can miss those of real films by about 2 eV either way. Silica's is 9.9 eV against a measured 8.9 (Afanas'ev and Stesmans, 2000)."], "quench_ps": 13.8, "partly_crystallised": false, "density_g_cm3": 3.756, "optical_permittivity_zz": 3.609, "gap_ev": {"r2scan": 3.627, "hse06": 4.707, "dielectric_dependent_pbe0": 5.728, "dielectric_dependent_pbe0_with_vibrations": 5.534}, "cations": {"Al": {"anions_around": 4.556, "median_bond_angstrom": 1.792}, "Nb": {"anions_around": 5.476, "median_bond_angstrom": 1.959}}, "largest_force_left_ev_angstrom": 0.053, "structure_from_learned_potential": {"lattice_angstrom": [[11.481, 0.0, 0.0], [0.0, 11.481, 0.0], [0.0, 0.0, 11.481]], "sites_fractional": [["O", 0.2153, 0.1837, 0.1487], ["Al", 0.4166, 0.5784, 0.5719], ["O", 0.6208, 0.7058, 0.0414], ["O", 0.3459, 0.3768, 0.9285], ["Nb", 0.9572, 0.0465, 0.8016], ["O", 0.2388, 0.1862, 0.8766], ["O", 0.7504, 0.7246, 0.3062], ["Nb", 0.659, 0.1216, 0.9997], ["O", 0.7917, 0.584, 0.1495], ["O", 0.9316, 0.988, 0.1975], ["O", 0.7705, 0.3832, 0.2633], ["O", 0.4177, 0.4431, 0.4971], ["O", 0.4965, 0.8589, 0.3642], ["O", 0.4869, 0.1721, 0.9816], ["Al", 0.5789, 0.8242, 0.9502], ["Nb", 0.3095, 0.8615, 0.0335], ["O", 0.2426, 0.3028, 0.3663], ["O", 0.6104, 0.4349, 0.0853], ["Nb", 0.6904, 0.5653, 0.001], ["O", 0.7741, 0.9541, 0.3809], ["O", 0.2022, 0.4475, 0.1717], ["O", 0.5391, 0.6511, 0.6347], ["Nb", 0.7352, 0.5627, 0.3127], ["Nb", 0.1502, 0.623, 0.9236], ["Nb", 0.1243, 0.9294, 0.54], ["O", 0.3672, 0.6807, 0.4703], ["O", 0.4364, 0.3272, 0.2432], ["O", 0.8371, 0.4045, 0.9881], ["O", 0.8236, 0.497, 0.4423], ["O", 0.0384, 0.0185, 0.9778], ["O", 0.3592, 0.8259, 0.1837], ["O", 0.6181, 0.9655, 0.9921], ["Nb", 0.8926, 0.0457, 0.3411], ["Al", 0.3964, 0.058, 0.6071], ["O", 0.8408, 0.109, 0.7132], ["Nb", 0.8652, 0.4452, 0.6141], ["O", 0.744, 0.5523, 0.6548], ["O", 0.0506, 0.9819, 0.6917], ["Nb", 0.9046, 0.343, 0.3581], ["O", 0.1772, 0.777, 0.0031], ["O", 0.4294, 0.8279, 0.9305], ["O", 0.483, 0.3458, 0.7664], ["O", 0.6983, 0.8073, 0.5562], ["O", 0.8702, 0.3534, 0.7597], ["Nb", 0.9669, 0.3572, 0.921], ["O", 0.0037, 0.227, 0.2887], ["O", 0.3062, 0.5972, 0.9217], ["O", 0.8159, 0.0899, 0.0243], ["Nb", 0.4078, 0.3085, 0.4145], ["Nb", 0.6015, 0.9188, 0.4751], ["Nb", 0.6837, 0.7025, 0.6797], ["O", 0.5868, 0.5199, 0.3095], ["O", 0.0121, 0.1969, 0.8571], ["O", 0.6704, 0.7897, 0.8283], ["O", 0.348, 0.5394, 0.7016], ["Al", 0.8484, 0.7294, 0.1824], ["Nb", 0.4072, 0.2265, 0.8575], ["O", 0.4864, 0.9333, 0.5851], ["Al", 0.8278, 0.7762, 0.8811], ["O", 0.5725, 0.5452, 0.8783], ["Nb", 0.4211, 0.4866, 0.8367], ["Al", 0.9039, 0.9633, 0.0436], ["O", 0.4025, 0.1766, 0.5059], ["O", 0.8626, 0.7448, 0.7273], ["Nb", 0.3382, 0.7824, 0.3493], ["Al", 0.6828, 0.2151, 0.4782], ["O", 0.8092, 0.1913, 0.3881], ["Al", 0.7621, 0.2389, 0.7368], ["Nb", 0.1464, 0.1447, 0.9984], ["Nb", 0.5959, 0.3407, 0.2154], ["O", 0.723, 0.2946, 0.6011], ["O", 0.0555, 0.2883, 0.0512], ["O", 0.8556, 0.8135, 0.0542], ["O", 0.813, 0.6246, 0.9147], ["Nb", 0.0984, 0.5885, 0.2234], ["O", 0.6255, 0.0773, 0.4925], ["O", 0.5842, 0.2921, 0.3919], ["Nb", 0.1523, 0.3091, 0.231], ["O", 0.094, 0.7013, 0.7969], ["O", 0.949, 0.3349, 0.5145], ["O", 0.0243, 0.449, 0.2973], ["O", 0.2636, 0.0122, 0.0224], ["Al", 0.9994, 0.6981, 0.6779], ["O", 0.6401, 0.1973, 0.1523], ["O", 0.8757, 0.9237, 0.8776], ["O", 0.0625, 0.5981, 0.0669], ["O", 0.4234, 0.1125, 0.744], ["O", 0.2271, 0.8808, 0.4041], ["O", 0.2281, 0.6649, 0.2813], ["O", 0.681, 0.2044, 0.8595], ["O", 0.0693, 0.4753, 0.8787], ["O", 0.9799, 0.695, 0.2563], ["O", 0.0727, 0.7806, 0.5711], ["O", 0.2549, 0.0017, 0.5961], ["O", 0.9805, 0.5504, 0.6355], ["O", 0.0165, 0.0125, 0.4463]]}, "structure_after_r2scan": {"lattice_angstrom": [[10.949, -0.435, 0.061], [-0.435, 11.235, -0.028], [0.061, -0.028, 11.699]], "sites_fractional": [["O", 0.2263, 0.1666, 0.1685], ["Al", 0.39, 0.5724, 0.5801], ["O", 0.6414, 0.6729, 0.0498], ["O", 0.3872, 0.3509, 0.9049], ["Nb", 0.9063, 0.0944, 0.7908], ["O", 0.2639, 0.1514, 0.891], ["O", 0.7901, 0.7352, 0.2833], ["Nb", 0.6492, 0.1185, 0.0141], ["O", 0.8201, 0.5755, 0.1412], ["O", 0.8834, 0.0123, 0.18], ["O", 0.7727, 0.384, 0.2579], ["O", 0.4266, 0.4769, 0.469], ["O", 0.5258, 0.7851, 0.3936], ["O", 0.4786, 0.0899, 0.9738], ["Al", 0.6076, 0.8088, 0.9898], ["Nb", 0.3222, 0.8374, 0.0937], ["O", 0.2274, 0.3076, 0.3706], ["O", 0.6093, 0.4142, 0.0645], ["Nb", 0.7192, 0.5434, 0.9861], ["O", 0.7373, 0.9669, 0.3834], ["O", 0.2342, 0.4438, 0.1654], ["O", 0.5058, 0.6377, 0.6726], ["Nb", 0.7522, 0.5712, 0.2964], ["Nb", 0.1738, 0.5947, 0.9127], ["Nb", 0.1007, 0.9625, 0.5519], ["O", 0.3143, 0.6869, 0.5218], ["O", 0.4246, 0.3258, 0.2365], ["O", 0.8417, 0.4008, 0.9861], ["O", 0.8369, 0.5104, 0.4251], ["O", 0.0242, 0.0404, 0.9809], ["O", 0.3704, 0.8614, 0.2404], ["O", 0.6777, 0.95, 0.0346], ["Nb", 0.8791, 0.062, 0.3281], ["Al", 0.4093, 0.0709, 0.5777], ["O", 0.7713, 0.1456, 0.7264], ["Nb", 0.8534, 0.4566, 0.6098], ["O", 0.7326, 0.5772, 0.6162], ["O", 0.9962, 0.0417, 0.6649], ["Nb", 0.9062, 0.3535, 0.3593], ["O", 0.2274, 0.6901, 0.0667], ["O", 0.4523, 0.8267, 0.9971], ["O", 0.5309, 0.3301, 0.7419], ["O", 0.6617, 0.8281, 0.6031], ["O", 0.8171, 0.3967, 0.7547], ["Nb", 0.9951, 0.3687, 0.946], ["O", 0.9926, 0.2235, 0.2856], ["O", 0.3416, 0.5835, 0.8877], ["O", 0.8172, 0.1284, 0.9711], ["Nb", 0.4013, 0.3272, 0.4092], ["Nb", 0.6011, 0.9069, 0.4767], ["Nb", 0.669, 0.6945, 0.7048], ["O", 0.5926, 0.5186, 0.2816], ["O", 0.9928, 0.2386, 0.838], ["O", 0.6729, 0.784, 0.853], ["O", 0.3376, 0.4692, 0.6851], ["Al", 0.8797, 0.7302, 0.1542], ["Nb", 0.4454, 0.1963, 0.8496], ["O", 0.4208, 0.9291, 0.5035], ["Al", 0.8416, 0.7852, 0.8814], ["O", 0.615, 0.5437, 0.8457], ["Nb", 0.4459, 0.471, 0.8052], ["Al", 0.8672, 0.9836, 0.0246], ["O", 0.3904, 0.2128, 0.5177], ["O", 0.8594, 0.7441, 0.7343], ["Nb", 0.3304, 0.7965, 0.404], ["Al", 0.6609, 0.2139, 0.4794], ["O", 0.7961, 0.1977, 0.3941], ["Al", 0.6905, 0.2834, 0.7377], ["Nb", 0.1702, 0.116, 0.0172], ["Nb", 0.5914, 0.348, 0.2082], ["O", 0.707, 0.3151, 0.5848], ["O", 0.078, 0.2746, 0.0537], ["O", 0.8753, 0.8221, 0.0348], ["O", 0.8488, 0.6284, 0.9174], ["Nb", 0.1373, 0.5879, 0.2012], ["O", 0.5831, 0.0799, 0.5258], ["O", 0.5741, 0.2866, 0.3804], ["Nb", 0.1601, 0.3051, 0.2249], ["O", 0.1026, 0.7064, 0.8253], ["O", 0.9488, 0.3504, 0.5126], ["O", 0.0377, 0.4504, 0.279], ["O", 0.2344, 0.9612, 0.0508], ["Al", 0.0077, 0.7036, 0.7016], ["O", 0.6376, 0.1899, 0.1572], ["O", 0.8622, 0.9434, 0.8619], ["O", 0.0683, 0.5224, 0.036], ["O", 0.442, 0.0973, 0.7255], ["O", 0.1976, 0.8814, 0.4231], ["O", 0.2463, 0.6587, 0.3018], ["O", 0.6314, 0.225, 0.8824], ["O", 0.1046, 0.4588, 0.8384], ["O", 0.0249, 0.7024, 0.2038], ["O", 0.0743, 0.8151, 0.6141], ["O", 0.2429, 0.0366, 0.5961], ["O", 0.9857, 0.5624, 0.6399], ["O", 0.9978, 0.0095, 0.4205]]}, "run_times": ["r²SCAN and HSE06 on the channel in our DFT code, 2 runs (3 to 12 atoms): 24 to 45 s each on 16 vCPUs (AMD EPYC, Intel Xeon).", "melt and quench of the film with PET-MAD, 16 runs (140 atoms): 1,590 to 2,674 s each on 4 vCPUs (AMD EPYC).", "relaxation of the sheet on the film with PET-MAD and D3, 16 runs (176 atoms): 447 to 1,049 s each on 4 vCPUs (AMD EPYC).", "r²SCAN+rVV10 relaxation of the stack in our DFT code, 16 runs (176 atoms): 77 to 198 s each on 16 vCPUs (AMD EPYC, Intel Xeon).", "melt, quench and vibrations of the glass with PET-MAD, on its energy's gradient, 6 runs (96 atoms): 3,819 to 3,945 s each on 4 vCPUs (AMD EPYC).", "r²SCAN relaxation of the glass in our DFT code, 6 runs (96 atoms): 129 to 460 s each on 16 vCPUs (AMD EPYC, Intel Xeon).", "levels of the glass in our DFT code, once with HSE06 and twice with dielectric-dependent PBE0, 6 runs (96 atoms): 182 to 456 s each on 16 vCPUs (AMD EPYC, Intel Xeon)."]}